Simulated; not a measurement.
{"formula": "YRhAgAu", "space_group": "Pmmm", "property": "plasma frequency and Fermi velocity", "method": {"name": "r²SCAN", "program": "The DFT code and BoltzTraP2 26.3.1", "known_error": "In our tests on 28 metals, its plasma frequencies missed the measured ones by 13% in the median and were mostly too high, most of all in the magnets Fe and FeSn, at 1.7 and 2.6 times the measured."}, "notes": ["BoltzTraP2 interpolated the bands from 455 irreducible k-points. The sums over the Fermi surface are at 300 K, without spin–orbit coupling. The plasma frequency is Drude's, unscreened. All electrons are taken to have one mean free path λ, which isn't calculated. Correlations that make electrons heavier are left out."], "structure": {"cell": {"a": 4.002, "b": 4.095, "c": 4.428}, "sites": [["Y", "1a", 0, 0, 0], ["Rh", "1f", 0.5, 0.5, 0], ["Ag", "1g", 0, 0.5, 0.5], ["Au", "1d", 0.5, 0, 0.5]], "relaxed_in": "r²SCAN", "starting_structure": "a calculated one from the Alexandria database"}, "values": {"plasma_frequency_eV": 3.41, "rms_fermi_velocity_1e5_m_per_s": 8.45, "resistivity_times_mean_free_path_1e-16_ohm_m2": 37.7, "lowest_plasma_frequency_eV": 3.25, "highest_plasma_frequency_eV": 3.5, "resistivity_times_mean_free_path_along_best_axis_1e-16_ohm_m2": 36.1, "resistivity_times_mean_free_path_along_worst_axis_1e-16_ohm_m2": 40.7}, "ground_state": {"method": "r²SCAN", "program": "dft", "energy_above_hull_meV_per_atom": 58, "magnetic_order": "none"}, "notes_on_the_results": {"notes": ["The plasma frequency is 3.50 eV along b, 3.48 along a and 3.25 along c, with a root mean square of 3.41. On their own k-mesh, these sums have 0.11 states per eV and atom at the Fermi level.", "The resistivity times λ is 36.1 × 10⁻¹⁶ Ω m² along b, 36.5 along a and 40.7 along c, with a harmonic mean of 37.7."]}, "run_times": {"this_property": ["r²SCAN single point with band energies, 3 runs (4 atoms, 588 k-points): from 10 s (bands at 180 k-points) to 13 s (bands at 455 k-points) on 4 vCPUs (AMD EPYC), summing to 34 s.", "BoltzTraP2, band interpolation and Boltzmann transport, 2 runs (4 atoms, 3 bands): 6 s (455 irreducible k-points) and 8 s (180 irreducible k-points) on 4 vCPUs (AMD EPYC).", "Together these used 3.2 vCPU-minutes."]}}